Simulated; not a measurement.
{"subject": "Diffusion of one Y adatom on Ir(111)", "series": ["Adatoms on Ir(111), in which the adatom changes", "Y adatoms on metals' close-packed faces, in which the substrate's metal changes"], "substrate": "The cell has Ir₆₄ and one adatom, in 10.84 × 10.84 Å at 60°, and is 22.1 Å high. It was cut from the fcc crystal (a = 3.834 Å in r²SCAN+rVV10), with close-packed rows along x, and its lowest 32 atoms are held. The clean slab was relaxed in each semilocal method, also from one random shake, which found nothing lower by over 0.02 eV. No other reconstruction was tried, whatever the real face does.", "method": {"r²SCAN+rVV10": "Plane-wave PAW in the DFT code, with a cutoff of 570 eV (the middle of a smooth one), 3 × 3 k-points centred on Γ, Gaussian smearing of 0.15 eV extrapolated to zero, and a dipole correction. Sites and saddles were run without spin, unless a test of each found a lower magnetic state. Each site and saddle is converged to 0.03 eV/Å on DFT's own forces, and each saddle's DFT curvature along its path is negative or nearly zero, unless a doubt says otherwise. Forces had an SCF tolerance of 1e-6 eV an atom, which is looser than the default. Each energy had the default, and the program's search for lower electronic states.", "PBEsol": "Converged in the same way at its own lattice constant (-0.1%), with a cutoff of 420 eV. Its points began at r²SCAN+rVV10's, and it had no search of its own for other sites or paths.", "RPBE": "Converged in the same way at its own lattice constant (+1.4%), with a cutoff of 420 eV. Its points began at r²SCAN+rVV10's, and it had no search of its own for other sites or paths.", "search": "The learned potential PET-MAD-S v1.6.0 and then PET-OMAD-S v1.0.0, corrected to this case's 11 r²SCAN+rVV10 points, proposed the structures. From 6 unlike places it found 2 sites and traced 2 paths between sites, and 4 exchanges with one surface atom, of which DFT followed the lowest if it came within about 0.6 eV of the hops. Every energy here is DFT's, but which sites a saddle joins, and the stability of each point in other directions, rest on that corrected potential. An exchange that DFT didn't follow can still end far below the adatom's lowest site.", "left_out": "The energies have no zero-point or thermal part, and no spin–orbit coupling. The cell is neutral, and the surface has no defects but those named."}, "known_errors": ["Against 87 measured barriers on flat faces, mostly of metals, r²SCAN+rVV10's median error is 26% (0.08 eV), more often too high than too low, which misses our mark of 20%. Between cases that share an adatom or a substrate and differ by over 0.1 eV, it has the right order in 169 of 186 pairs, with a mean error of 47% of the mean difference. The measurements have errors too, and those of different laboratories sometimes differ severalfold. On the 67 that all three have, the median errors are 25% in r²SCAN+rVV10, 26% in PBEsol and 19% in RPBE.", "Against 26 measured adsorption energies of metal atoms, nearly all on metals, r²SCAN+rVV10's median error is 26% (0.53 eV; always guessing the measured median gives 15%), and it binds too strongly in 21. That misses our mark of 10%.", "A harder search from other starts, begun on another potential, was made for 24 random cases of this sort. It changed none of 31 barriers by over 0.03 eV, and 2 more had a value in only one of the searches. Rearranged structures are only met by chance, and it met one over 0.1 eV below the usual search's lowest in 1 of those cases. In one its lowest site was 1.6 eV (20%) higher.", "In 15 random cases on flat metals, two more layers with a finer k-mesh and more vacuum changed barriers by a mean of 0.01 eV (2% of their mean size) and at most 0.03 eV, and adsorption energies by a mean of 0.04 eV (1% or less of their mean size) and at most 0.14 eV. In 1 case the larger cell gave no barrier. In one more the two cells' lowest sites were unlike structures, 2.8 eV apart.", "In 11 random cases on flat metals, a wider cell changed barriers by a mean of 0.01 eV (3% of their mean size) and at most 0.07 eV, and adsorption energies by a mean of 0.04 eV (1% of their mean size) and at most 0.11 eV. In one more the two cells' lowest sites were unlike structures, 1.1 eV apart."], "meanings": "An adsorption energy is from the clean slab and the free atom, and is negative where the atom binds. A barrier for hopping is the highest saddle on the lowest route that was found from the adatom's lowest site to a copy of it, less that site's energy. A structure counts as rearranged, and not as a site, if an atom of the slab has left its place, or if the adatom lies over 2 Å below where it would touch the slab from above (by covalent radii).", "energies_eV": {"barrier for hopping, in the easiest direction": {"r²SCAN+rVV10": 0.249, "PBEsol": 0.248, "RPBE": 0.231}, "adsorption energy": {"r²SCAN+rVV10": -6.941, "PBEsol": -7.015, "RPBE": -5.966}}, "agreement_between_methods": ["The barrier for hopping spans 0.018 eV among these 3 methods, or 7% of their mean size.", "The adsorption energy spans 1.049 eV among these 3 methods, or 16% of their mean size.", "They agree on the sign of each energy that more than one of them gives."], "rates_per_second": {"about": "At 25, 100, 250 and 400 °C, for crossing one copy of that saddle from the site that its barrier counts from, by transition-state theory with no tunnelling or recrossing. Every method takes r²SCAN+rVV10's prefactors, which treat the adatom alone, on a held slab, as a quantum harmonic oscillator. The prefactors haven't been checked against measurements, and an error of 0.1 eV in a barrier changes a rate 49-fold at 25 °C and 5.6-fold at 400 °C.", "hopping, in the easiest direction": {"prefactor": "2.0e12, 2.0e12, 2.0e12, 2.0e12 (from vibrations of 2.4, 2.4 and 6.7 THz at the site, and 2.9 and 6.7 THz across the saddle)", "r²SCAN+rVV10": "1.3e8, 8.8e8, 8.1e9, 2.8e10", "PBEsol": "1.3e8, 9.1e8, 8.3e9, 2.8e10", "RPBE": "2.5e8, 1.5e9, 1.2e10, 3.8e10", "fastest_over_slowest": "2, 1.8, 1.5, 1.4"}}, "routes_in_r²SCAN+rVV10": {"barrier for hopping, in the easiest direction": "Routes of this height span the whole plane. On the corrected potential one of them has 2 moves, of 1.6 and 1.6 Å, and advances by (1.4, 2.3) Å."}, "sites_and_saddles_in_r²SCAN+rVV10": {"lowest site": {"place": "an hcp hollow (above an atom of the second layer)", "nearest_neighbours_A": "3 Ir at 2.67", "height_over_the_clean_slab's_outermost_atom_A": 2.15, "most_displaced_atom_of_the_slab": "Ir, by 0.09 Å", "adatom's_Bader_charge_e": 1.59, "adatom's_Hirshfeld_moment_muB": 0.0, "change_in_the_work_function_eV": -1.87, "atoms_around_the_adatom_A": "Y 0.00 0.00 0.00; Ir -1.42 0.82 -2.10; Ir 1.42 0.82 -2.10; Ir 0.00 -1.64 -2.10; Ir 0.00 3.14 -2.13; Ir -2.72 -1.57 -2.13; Ir 2.72 -1.57 -2.13"}, "saddle of the hop": {"energy_over_the_lowest_site_eV": 0.249, "place": "a bridge", "nearest_neighbours_A": "2 Ir at 2.59, 1 Ir at 3.03", "height_over_the_clean_slab's_outermost_atom_A": 2.18, "most_displaced_atom_of_the_slab": "Ir, by 0.08 Å", "adatom's_Bader_charge_e": 1.6, "adatom's_Hirshfeld_moment_muB": 0.0, "change_in_the_work_function_eV": -1.91, "adatom's_rough_share_of_the_motion_along_the_path": 0.96, "atoms_around_the_adatom_A": "Y 0.00 0.00 0.00; Ir 1.43 -0.16 -2.15; Ir -1.43 -0.16 -2.15; Ir 0.00 2.18 -2.11; Ir 0.00 -2.53 -2.13; Ir 2.72 2.19 -2.17; Ir -2.72 2.19 -2.17"}, "other site 1": {"energy_over_the_lowest_site_eV": 0.176, "place": "an fcc hollow (above no atom of the second layer)", "nearest_neighbours_A": "1 Ir at 2.67, 2 Ir at 2.68", "height_over_the_clean_slab's_outermost_atom_A": 2.19, "most_displaced_atom_of_the_slab": "Ir, by 0.07 Å", "adatom's_Bader_charge_e": 1.6, "adatom's_Hirshfeld_moment_muB": 0.0, "change_in_the_work_function_eV": -1.92, "atoms_around_the_adatom_A": "Y 0.00 0.00 0.00; Ir 1.39 -0.80 -2.14; Ir -1.40 -0.80 -2.14; Ir 0.00 1.61 -2.13; Ir 0.00 -3.14 -2.17; Ir 2.72 1.57 -2.17; Ir -2.72 1.57 -2.17"}}, "clean_surface": {"work_function_eV": {"r²SCAN+rVV10": 5.57, "PBEsol": 5.57, "RPBE": 5.31}, "top_layer's_d_band_centre_from_the_Fermi_level_eV": {"r²SCAN+rVV10": {"Ir": -2.32}}}, "free_atom": {"moment_muB": {"r²SCAN+rVV10": 1.0, "PBEsol": 1.0, "RPBE": 1.0}}, "run_times": ["r²SCAN+rVV10 relaxation of a bulk metal in the DFT code (1 atoms): 12 s on 8 vCPUs (AMD EPYC).", "r²SCAN+rVV10 relaxation of a clean slab (64 atoms): 551 s on 16 vCPUs (AMD EPYC).", "search for sites and paths on the learned potential PET-MAD-S v1.6.0 (65 atoms): 344 s on 8 vCPUs (AMD EPYC).", "r²SCAN+rVV10 single points that steer the search in the DFT code, 2 runs (65 atoms): 19 to 20 s each on one H100.", "search for sites and paths on the learned potential PET-OMAD-S v1.0.0, corrected to the DFT points so far, 4 runs (65 atoms): 54 to 176 s each on 8 vCPUs (AMD EPYC, Intel Xeon).", "r²SCAN+rVV10 points that settle a minimum, and its search for lower states, in the DFT code, 2 runs (65 atoms): 51 to 53 s each on one H100.", "r²SCAN+rVV10 points that settle a saddle, and its search for lower states, in the DFT code (65 atoms): 58 s on one H100.", "r²SCAN+rVV10 single point of a clean slab, with the search for lower states, in the DFT code (64 atoms): 474 s on 16 vCPUs (AMD EPYC).", "r²SCAN+rVV10 states of a free atom in the DFT code (1 atoms): 90 s on 8 vCPUs (AMD EPYC).", "r²SCAN+rVV10 single points for the adatom's vibrations in the DFT code, 2 runs (65 atoms): 27 to 30 s each on one H100.", "PBEsol relaxation of a bulk metal in the DFT code (1 atoms): 8 s on 8 vCPUs (AMD EPYC).", "PBEsol relaxation of a clean slab, 2 runs (64 atoms): 17 to 185 s each on 16 vCPUs (AMD EPYC).", "PBEsol single point of a clean slab, with the search for lower states, in the DFT code (64 atoms): 175 s on 16 vCPUs (AMD EPYC).", "PBEsol states of a free atom in the DFT code (1 atoms): 35 s on 8 vCPUs (Intel Xeon).", "PBEsol points that settle a minimum, and its search for lower states, in the DFT code, 2 runs (65 atoms): 31 to 41 s each on one H100.", "PBEsol points that settle a saddle, and its search for lower states, in the DFT code (65 atoms): 31 s on one H100.", "RPBE relaxation of a bulk metal in the DFT code (1 atoms): 9 s on 8 vCPUs (AMD EPYC).", "RPBE relaxation of a clean slab, 2 runs (64 atoms): 16 to 190 s each on 16 vCPUs (AMD EPYC).", "RPBE single point of a clean slab, with the search for lower states, in the DFT code (64 atoms): 210 s on 16 vCPUs (AMD EPYC).", "RPBE states of a free atom in the DFT code (1 atoms): 20 s on 8 vCPUs (AMD EPYC).", "RPBE points that settle a minimum, and its search for lower states, in the DFT code, 2 runs (65 atoms): 27 to 28 s each on one H100.", "RPBE points that settle a saddle, and its search for lower states, in the DFT code (65 atoms): 32 s on one H100."]}